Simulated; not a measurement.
{"formula": "CuCl2", "space_group": "C2/m", "property": "band gap and magnetic moments under pressure", "method": {"name": "r²SCAN+rVV10, from cells of slightly less and more volume with the shape and atoms relaxed, at 0 K", "program": "dft", "known_error": "In our tests of r²SCAN on nine mostly stiff crystals without moments, the gap's dE/d ln V was on average 1.0 eV from the measured one and its dE/dP 7 meV per GPa, though a soft crystal's error per GPa can be many times that, and those tests say nothing of a magnet's slopes."}, "notes": ["Its molecules, chains or layers are only weakly bound to one another, so the modulus, and any slope per GPa, is rough.", "The remaining notes are on the crystal's structure and ground state.", "Without a U, the gap in r²SCAN+rVV10 of a compound with moments on an open d shell can be several times too narrow.", "r²SCAN+rVV10 can choose the wrong magnetic order, or give one to a crystal that really has none."], "caution": "Some of these results are doubtful; see the notes after them.", "structure": {"cell": {"a": 6.756, "b": 3.289, "c": 6.544, "beta": 118.97}, "sites": [["Cu", "2a", 0, 0, 0], ["Cl", "4i", 0.2715, 0, 0.7626]], "relaxed_in": "r²SCAN+rVV10", "starting_structure": "a measured one from the Crystallography Open Database"}, "values": {"gap_slope_with_pressure_meV_per_GPa": -58.0, "gap_slope_with_log_volume_eV": 1.03, "least_direct_gap_slope_with_log_volume_eV": 0.85, "log_moment_slope_with_log_volume": 0.09, "hydrostatic_bulk_modulus_GPa": 17.8}, "ground_state": {"method": "r²SCAN+rVV10", "program": "dft", "energy_above_hull_meV_per_atom": 0, "band_gap_eV": 1.14, "magnetic_order": "antiferromagnetic"}, "notes_on_the_results": {"notes": ["With 2% less and more volume (steps of 0.02 in ln V), and the shape and atoms relaxed, in the same magnetic order, the pressure changes by +0.39 and −0.33 GPa, which is a bulk modulus of 17.8 GPa. Each 1% of volume changes a by 0.43%, b by 0.04% and c by 0.56%, and the angles too.", "The r²SCAN+rVV10 gap changes by −21 meV when squeezed and by +20 meV when stretched, so dE/d ln V is 1.03 eV and dE/dP is −58.0 meV per GPa.", "The least direct gap changes by −19 meV when squeezed and by +15 meV when stretched, so its dE/d ln V is 0.85 eV and its dE/dP is −47.7 meV per GPa.", "The integral of the spin density's size, which is 0.33 μB per atom, changes by −0.18% when squeezed and by +0.17% when stretched, so d ln m/d ln V is 0.09.", "A slope of under 1 eV in the volume is within the method's error, so even its sign is unsure.", "The remaining notes are on the crystal's structure and ground state.", "Learned potentials relaxed some other structures of this formula and put them higher, and DFT didn't calculate them, so one may still be lower.", "A non-collinear magnetic order, of which none was calculated, is likely to be lower."]}, "run_times": {"this_property": ["r²SCAN+rVV10 relaxation in a fixed cell, 9 runs (12 atoms, 180 k-points, spin-polarised): from 17 s (3 steps) to 40 s (4 steps) on 16 vCPUs (AMD EPYC), summing to 4.2 min.", "r²SCAN+rVV10 single point with band energies, 3 runs (12 atoms, 180 k-points, bands at 69 k-points, spin-polarised): 17 to 21 s each on 16 vCPUs (AMD EPYC), summing to 57 s.", "Together these used 83 vCPU-minutes."]}}